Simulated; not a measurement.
{"formula": "BeSnSb2", "space_group": "I-42d", "property": "refractive index and optical absorption", "method": {"name": "r²SCAN+rVV10 by independent particles, moved to HSE06's gap, without excitons, local fields, phonons or spin–orbit coupling", "program": "dft", "known_error": "In our tests on 54 crystals with direct gaps over 1.2 eV, it missed the refractive index measured below the gap by 3% on average, while Abbe numbers were about a quarter too high, and absorption near the edge was often only half the measured."}, "notes": ["If p, d or f levels of Sb form a band edge, spin–orbit coupling mixes them, which can brighten a weak or forbidden transition, though not one that parity forbids, and can shrink the spread between polarisations.", "The remaining notes are on the crystal's structure and ground state.", "With spin–orbit coupling a gap in r²SCAN+rVV10 is usually too narrow, so it needn't be nearer the real one than the gap without."], "caution": "Some of these results are doubtful; see the notes after them.", "structure": {"cell": {"a": 6.052, "c": 12.144}, "sites": [["Be", "4a", 0, 0, 0], ["Sn", "4b", 0, 0, 0.5], ["Sb", "8d", 0.1979, 0.25, 0.125]], "relaxed_in": "r²SCAN+rVV10", "starting_structure": "a calculated one, made by putting other elements into a structure from the Materials Project or the Crystallography Open Database and relaxing it with the learned potential PET-OMat"}, "values": {"refractive_index_at_long_wavelengths": 3.62, "electronic_permittivity": 13.1, "refractive_index_at_589_nm": 4.91, "refractive_index_at_589_nm_by_polarisation": {"across c": 5.19, "along c": 4.31}, "birefringence_at_long_wavelengths": 0.18, "birefringence_at_589_nm": 0.877, "abbe_number": null, "onset_of_direct_absorption_at_1_per_μm_eV": 1.61, "onset_above_band_gap_eV": 1.06, "onset_of_direct_absorption_at_10_per_μm_eV": 1.94, "direct_absorption_at_589_nm_per_μm": 22, "efficiency_of_an_ideal_solar_cell_0.5_μm_thick_by_direct_absorption_percent": 6.5}, "ground_state": {"method": "r²SCAN+rVV10", "program": "dft", "energy_above_hull_meV_per_atom": 0, "magnetic_order": "none"}, "notes_on_the_results": {"notes": ["Every transition is moved up by 0.33 eV, which makes the least direct gap 0.79 eV, as in HSE06. The band gap in HSE06 is 0.56 eV, and without phonons nothing is absorbed between the two.", "The transition across r²SCAN+rVV10's least direct gap, at Γ, is forbidden or nearly so: its Kane energy 2|p|²/m is under 0.01 eV. The first transition at that point whose mean Kane energy is 1 eV or more lies 0.75 eV higher.", "Direct absorption that is under 1 per μm, but can still matter in a thick piece, begins at the least direct gap of 0.79 eV.", "Some polarisation reaches 1 per μm at 1.58 eV, and at 1.68 eV all of them do, a spread of 0.09 eV. By axis, it is first reached at 1.58 eV across c and 1.68 eV along c.", "Up to 8 eV, the mean ε₂, smoothed, has peaks of 16 at 2.4 eV and 25 at 3.9 eV.", "Light of 589 nm lies above the direct gap, so the index there is the real part of a complex one, which we haven't tested and which can change fast with the wavelength. The mean index doesn't rise from 656 nm to 486, where it is 4.90 and 3.86, so it has no Abbe number.", "Sunlight (AM1.5G) offers 64.4 mA/cm² above the band gap of 0.56 eV, of which a film 500 nm thick on a mirror, with no reflection at its front, absorbs 25.9. With only the radiative loss of a perfect absorber with that gap, a film's efficiency would be 6.5%.", "Spin–orbit coupling, which is left out, narrows the least direct gap by 0.24 eV, and may move the onsets by as much. A solar cell's efficiency could be far from this one.", "The onsets share the error of HSE06's gap. In our tests on 27 semiconductors to which it gave under 1 eV, HSE06 missed the measured gap by 0.2 eV on average.", "The remaining notes are on the crystal's structure and ground state.", "In r²SCAN+rVV10, a gap as narrow as this crystal's is often half the real one, or less."]}, "run_times": {"this_property": ["HSE06 single point with band energies, 2 runs (8 atoms, 75 k-points): 31 s (bands at 2 k-points) and 36 s (bands at 3 k-points) on 16 vCPUs (AMD EPYC).", "r²SCAN+rVV10 single point with independent-particle optics, 2 runs (8 atoms, 147 k-points): 19 s (1 k-point for the optics, 11 empty bands) and 2.5 min (41 empty bands) on 4 vCPUs (AMD EPYC).", "Together these used 29 vCPU-minutes."]}}